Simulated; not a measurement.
{"material": "amorphous SiO₂/largely crystalline HfO₂ with an oxide layer of Tl, at 10.9×10¹⁴ cations/cm²", "family": "thinner and thicker dipole layers between amorphous silica and largely crystalline hafnia", "design": {"dopant": "Tl", "codopant": null, "share": 50, "cations": 12}, "added_cations_1e14_per_cm2": {"Tl": 10.88}, "method": "Learned potentials made this structure. NEP89 quenched the two films, and PET-MAD relaxed them, and then, with every mass set to 25 u, melted the middle of the stack at 5000 K, held it at 3200 K for 4.5 ps, cooled it to 1400 K in 9 ps and then to 100 K, and relaxed it. r²SCAN at 500 eV (PAW, Γ point, dipole correction) then relaxed it for up to 12 steps, towards 0.12 eV/Å. Atoms tagged 0 stayed where the potentials put them, and those tagged 2 moved as one body. The undoped stacks' and crystalline oxides' values were calculated beforehand in the DFT code, with the same PAW files. A threshold shift is the vacuum step of a blank, which is the same stack with a layer of HfO₂, less this stack's. The blank's layer has as many cations as this one. What HSE06 adds to the blank is taken from a blank with eight. No cell was tested for whether bonds still join the silica to the hafnia.", "check_against_measurements": "At this dose the method failed its check. With La, Al and Y, mean shifts from the blank were 0.37 V off, where predicting no shift gives 0.29, though the three came out in the measured order. From the stack with no layer, which wasn't the check's zero, they were 0.20 V off. The measured values were interpolated or scaled from other doses, and the other elements and quantities are unchecked at this one. No measured shift was compared for Tl.", "limits": "There is no silicon channel, gate metal or fixed charge, and the layer was put at the interface by hand. The potentials have no explicit long-range electrostatics. PET-MAD's energies favour large dipoles more than r²SCAN's do, so it probably exaggerates differences between layers. The slab's free faces can set its gap. The melt's height is fixed by an assumed volume for each oxide, which the added thickness mostly repeats.", "note": "This is one small glass. Its step scatters from glass to glass by 0.6 to 1.2 V, depending on the layer, so only the mean of many is a prediction. A state's shares are as the DFT code divides it among the atoms, and another division would give other shares.", "zero_of_the_shifts": "The blank only adds HfO₂ to HfO₂, which should shift nothing, yet its vacuum step lies 0.41 ± 0.05 V from that of the stack with no layer, for an unknown cause. So the zero of these shifts is unsure by about that much, and those from the blank were mostly more negative than the measured ones.", "threshold_shift_of_all_cells_V": {"mean": -1.462, "standard_error": 0.076, "cells": 119, "mean_from_the_stack_with_no_layer": -1.042}, "r2SCAN": {"vacuum_step_hafnia_less_silica_eV": 0.329, "slab_gap_eV": 2.618, "highest_filled_state_shares": {"O": 0.53, "Si": 0.01, "Hf": 0.03, "Tl": 0.43}, "lowest_empty_state_shares": {"O": 0.36, "Si": 0.03, "Hf": 0.01, "Tl": 0.6}, "threshold_shift_V": -2.458, "largest_force_left_eV_per_angstrom": 0.561, "dopants": {"Tl": {"effective_coordination_number": 2.97, "oxygen_bond_angstrom": 2.542, "share_of_its_oxygens_on_Si": 0.52, "share_of_its_oxygens_on_Hf": 0.48}}, "Si_O_Si_bridges": 46, "oxygens_on_one_Si": 4, "O_O_bonds": 0}, "structure_from_the_learned_potentials": {"cell_angstrom": [10.5, 10.5, 31.0], "elements": "O Si O O O O O O O O O O O Si Si Si O O Si Si O O O O Si Si O Si Si O Si O Si O O O O Si O Si Si O O O Si O O O O O Si O O O O O O O Si O Si O Si O O Si Si Si Si O O O O Hf O O O Hf O O O Hf O O Hf O O Hf Hf O O Hf O O O O Hf O O O O Hf Hf O Hf O Hf Hf O Hf O O O Hf O O Hf O O Hf O O O Hf Hf O Hf O O O O Hf Hf O O Hf O O O O O Hf O O Tl Tl O Tl O Tl O Tl Tl O O Tl Tl Tl Tl Tl O Tl", "tags": "100110001110111100110010000011100110110001111101011010011110000111001100121121222111221122211111122121222221211212221121221121112212211221112221111111111111111111", "positions_angstrom": [[9.112, 9.208, 13.189], [8.002, 7.991, 6.346], [7.133, 3.147, 7.717], [7.938, 6.537, 9.729], [1.087, 5.942, 10.789], [8.863, 3.274, 5.81], [6.727, 7.056, 5.96], [1.797, 2.548, 8.796], [10.047, 7.045, 12.433], [4.998, 7.397, 12.594], [2.871, 8.032, 10.061], [3.029, 1.208, 6.882], [0.8, 9.479, 12.029], [7.731, 9.951, 13.611], [9.761, 2.935, 12.072], [5.121, 8.391, 13.896], [7.755, 9.486, 5.685], [6.931, 1.698, 5.461], [4.9, 5.86, 12.088], [4.269, 0.287, 12.204], [6.109, 5.636, 8.092], [7.339, 0.576, 7.821], [10.223, 3.146, 10.534], [2.779, 5.827, 8.698], [5.842, 5.8, 6.506], [6.678, 1.872, 8.588], [9.803, 2.257, 8.265], [6.895, 0.259, 6.262], [4.274, 8.817, 9.752], [1.643, 5.873, 13.513], [0.567, 5.765, 12.361], [10.271, 7.116, 8.478], [10.006, 3.238, 6.947], [5.331, 1.592, 12.191], [4.96, 4.731, 13.176], [5.298, 10.439, 6.264], [5.952, 5.507, 10.846], [6.96, 1.594, 11.744], [10.113, 4.796, 7.393], [2.876, 5.554, 7.098], [8.895, 7.682, 9.136], [6.974, 1.95, 10.153], [8.163, 2.6, 12.299], [6.712, 8.737, 13.975], [9.912, 8.586, 11.941], [2.717, 0.861, 12.072], [8.03, 8.326, 7.931], [3.514, 5.754, 11.219], [1.516, 6.285, 6.513], [4.569, 7.83, 15.265], [1.124, 0.544, 11.776], [4.183, 9.732, 8.43], [7.353, 0.094, 12.124], [0.881, 2.665, 6.298], [4.234, 6.1, 6.375], [9.315, 8.629, 10.415], [4.4, 9.859, 13.511], [4.597, 9.896, 10.906], [2.507, 6.442, 10.177], [3.01, 3.944, 6.905], [10.464, 6.344, 7.054], [6.355, 4.455, 5.69], [4.367, 0.51, 7.468], [10.146, 4.393, 12.673], [0.714, 0.757, 10.205], [6.342, 6.366, 9.535], [2.219, 2.569, 7.216], [7.271, 3.165, 6.105], [0.364, 2.145, 9.461], [5.479, 7.748, 9.557], [9.401, 7.14, 6.048], [5.075, 1.674, 8.37], [7.694, 10.146, 21.076], [9.197, 10.017, 25.112], [2.477, 0.444, 20.529], [0.491, 5.895, 18.319], [5.696, 8.554, 23.718], [9.102, 3.686, 21.304], [2.197, 0.777, 23.532], [2.197, 3.302, 23.72], [7.447, 0.811, 25.487], [7.332, 6.418, 20.244], [2.12, 8.072, 19.895], [2.57, 5.582, 20.555], [7.446, 7.435, 24.008], [3.945, 6.061, 25.479], [9.25, 7.588, 20.03], [3.996, 1.701, 19.778], [2.197, 10.019, 25.113], [3.948, 8.869, 25.539], [9.195, 0.771, 23.529], [5.924, 9.336, 21.462], [7.434, 2.516, 21.939], [8.688, 4.897, 19.595], [9.244, 6.966, 16.178], [7.444, 7.711, 21.944], [9.052, 5.561, 17.642], [3.947, 0.811, 25.483], [2.197, 8.552, 23.721], [3.854, 6.663, 18.109], [5.697, 6.028, 23.526], [2.028, 3.9, 21.563], [3.946, 2.186, 24.012], [9.196, 3.297, 23.723], [5.697, 4.77, 25.108], [7.444, 3.621, 25.538], [3.945, 7.438, 24.01], [0.63, 1.343, 19.877], [7.446, 8.869, 25.535], [4.04, 6.949, 20.04], [3.913, 8.234, 21.842], [0.448, 3.618, 25.538], [5.042, 0.192, 20.458], [5.698, 10.02, 25.112], [9.198, 8.548, 23.72], [0.444, 6.059, 25.488], [9.154, 8.966, 21.524], [3.913, 2.955, 21.873], [9.2, 6.021, 23.527], [2.066, 9.272, 21.494], [2.191, 6.026, 23.529], [3.947, 3.62, 25.538], [0.25, 4.993, 21.369], [0.644, 6.574, 20.178], [0.446, 7.432, 24.013], [0.588, 0.873, 18.032], [5.872, 3.784, 21.531], [2.114, 2.906, 19.811], [0.447, 8.868, 25.539], [7.446, 6.062, 25.479], [0.165, 10.157, 20.975], [2.196, 4.77, 25.111], [7.446, 2.184, 24.013], [5.404, 5.532, 20.486], [5.646, 2.908, 19.789], [0.447, 2.183, 24.012], [5.696, 3.303, 23.717], [7.801, 0.501, 14.784], [7.524, 4.98, 21.714], [0.534, 7.824, 21.956], [5.699, 0.777, 23.531], [9.197, 4.769, 25.112], [0.444, 0.809, 25.483], [9.371, 2.34, 19.862], [8.22, 8.814, 17.427], [3.974, 3.262, 10.483], [5.829, 8.029, 19.946], [3.082, 8.597, 17.138], [3.941, 1.439, 17.875], [8.0, 5.577, 14.433], [7.323, 6.534, 18.155], [2.413, 4.457, 17.716], [9.59, 1.988, 15.699], [0.199, 1.659, 12.591], [8.594, 4.084, 16.509], [7.538, 2.03, 18.431], [0.675, 7.784, 15.13], [5.47, 5.733, 16.596], [3.007, 4.014, 14.265], [2.152, 1.029, 16.339], [0.488, 2.529, 21.91], [5.603, 0.239, 16.467]]}, "structure_after_r2SCAN": {"cell_angstrom": [10.5, 10.5, 31.0], "elements": "O Si O O O O O O O O O O O Si Si Si O O Si Si O O O O Si Si O Si Si O Si O Si O O O O Si O Si Si O O O Si O O O O O Si O O O O O O O Si O Si O Si O O Si Si Si Si O O O O Hf O O O Hf O O O Hf O O Hf O O Hf Hf O O Hf O O O O Hf O O O O Hf Hf O Hf O Hf Hf O Hf O O O Hf O O Hf O O Hf O O O Hf Hf O Hf O O O O Hf Hf O O Hf O O O O O Hf O O Tl Tl O Tl O Tl O Tl Tl O O Tl Tl Tl Tl Tl O Tl", "tags": "100110001110111100110010000011100110110001111101011010011110000111001100121121222111221122211111122121222221211212221121221121112212211221112221111111111111111111", "positions_angstrom": [[9.169, 9.296, 13.147], [8.002, 7.991, 6.346], [7.133, 3.147, 7.717], [7.935, 6.538, 9.724], [1.063, 5.977, 10.786], [8.863, 3.274, 5.81], [6.727, 7.056, 5.96], [1.797, 2.548, 8.796], [10.088, 7.07, 12.488], [4.816, 7.357, 12.48], [2.904, 8.003, 10.075], [3.029, 1.208, 6.882], [0.861, 9.479, 12.01], [7.7, 9.916, 13.41], [9.782, 2.952, 12.089], [5.171, 8.327, 13.748], [7.755, 9.486, 5.685], [6.931, 1.698, 5.461], [4.856, 5.796, 12.049], [4.295, 0.264, 12.206], [6.109, 5.636, 8.092], [7.339, 0.576, 7.821], [10.236, 3.151, 10.542], [2.779, 5.827, 8.698], [5.842, 5.8, 6.506], [6.678, 1.872, 8.588], [9.803, 2.257, 8.265], [6.895, 0.259, 6.262], [4.289, 8.808, 9.753], [1.732, 5.839, 13.469], [0.594, 5.785, 12.387], [10.271, 7.116, 8.478], [10.006, 3.238, 6.947], [5.386, 1.539, 12.221], [4.963, 4.683, 13.148], [5.298, 10.439, 6.264], [5.936, 5.488, 10.822], [7.001, 1.585, 11.726], [10.113, 4.796, 7.393], [2.876, 5.554, 7.098], [8.895, 7.682, 9.136], [6.953, 2.016, 10.146], [8.187, 2.598, 12.292], [6.765, 8.589, 13.567], [9.968, 8.593, 11.95], [2.75, 0.858, 12.08], [8.03, 8.326, 7.931], [3.487, 5.628, 11.162], [1.516, 6.285, 6.513], [4.834, 7.764, 15.185], [1.15, 0.552, 11.785], [4.183, 9.732, 8.43], [7.439, 0.067, 11.895], [0.881, 2.665, 6.298], [4.234, 6.1, 6.375], [9.356, 8.603, 10.417], [4.423, 9.803, 13.492], [4.615, 9.898, 10.891], [2.497, 6.422, 10.182], [3.01, 3.944, 6.905], [10.464, 6.344, 7.054], [6.355, 4.455, 5.69], [4.367, 0.51, 7.468], [10.155, 4.416, 12.676], [0.73, 0.764, 10.21], [6.342, 6.362, 9.534], [2.219, 2.569, 7.216], [7.271, 3.165, 6.105], [0.364, 2.148, 9.47], [5.503, 7.758, 9.536], [9.401, 7.14, 6.048], [5.075, 1.674, 8.37], [7.172, 10.547, 20.809], [8.717, 10.418, 24.934], [2.005, 0.804, 20.334], [0.116, 6.496, 18.026], [5.217, 8.955, 23.54], [8.686, 4.135, 21.145], [1.717, 1.178, 23.354], [1.718, 3.703, 23.542], [6.968, 1.212, 25.309], [6.854, 6.879, 20.068], [1.578, 8.409, 19.723], [2.04, 5.94, 20.3], [6.966, 7.836, 23.83], [3.466, 6.462, 25.301], [8.724, 8.145, 19.824], [3.486, 2.087, 19.572], [1.718, 10.42, 24.935], [3.468, 9.27, 25.361], [8.715, 1.172, 23.351], [5.384, 9.685, 21.288], [6.977, 2.936, 21.736], [8.661, 5.661, 19.561], [8.741, 7.595, 16.112], [6.946, 8.141, 21.766], [8.649, 6.121, 17.478], [3.468, 1.212, 25.305], [1.718, 8.953, 23.543], [3.482, 6.929, 17.885], [5.218, 6.429, 23.348], [1.583, 4.306, 21.406], [3.467, 2.587, 23.834], [8.717, 3.698, 23.545], [5.217, 5.172, 24.93], [6.964, 4.022, 25.36], [3.466, 7.839, 23.832], [0.158, 1.772, 19.765], [6.966, 9.27, 25.357], [3.495, 7.308, 19.804], [3.433, 8.644, 21.648], [-0.031, 4.019, 25.36], [4.59, 0.64, 20.34], [5.218, 10.421, 24.934], [8.719, 8.949, 23.542], [-0.035, 6.46, 25.31], [8.666, 9.422, 21.379], [3.448, 3.335, 21.704], [8.721, 6.422, 23.349], [1.558, 9.623, 21.276], [1.712, 6.427, 23.351], [3.468, 4.022, 25.36], [-0.154, 5.4, 21.394], [0.005, 6.908, 20.027], [-0.033, 7.833, 23.835], [0.153, 1.185, 17.939], [5.38, 4.178, 21.328], [1.646, 3.294, 19.639], [-0.032, 9.269, 25.362], [6.967, 6.463, 25.301], [-0.325, 10.601, 20.861], [1.717, 5.171, 24.933], [6.966, 2.585, 23.835], [4.889, 5.962, 20.365], [5.121, 3.326, 19.581], [-0.032, 2.584, 23.834], [5.217, 3.704, 23.54], [7.516, 0.445, 14.556], [7.057, 5.378, 21.412], [0.005, 8.207, 21.764], [5.22, 1.178, 23.353], [8.717, 5.17, 24.934], [-0.035, 1.21, 25.306], [8.944, 2.881, 19.637], [6.957, 9.051, 16.758], [3.953, 3.168, 10.565], [5.316, 8.434, 19.734], [3.563, 8.996, 16.791], [3.454, 1.788, 17.669], [7.806, 5.814, 14.215], [6.765, 6.706, 18.014], [1.844, 4.864, 17.516], [8.906, 2.137, 16.144], [0.237, 1.679, 12.588], [8.491, 4.626, 16.313], [6.917, 1.625, 18.985], [0.48, 8.027, 15.718], [5.095, 5.413, 16.803], [2.957, 4.028, 14.272], [1.679, 1.186, 16.242], [0.032, 2.918, 21.735], [5.322, 2.0, 16.017]]}, "run_times": ["melt and quench of 2 cells with the learned potential PET-MAD, 64 runs (162 atoms): 2,665 to 5,609 s each on 4 vCPUs (AMD EPYC, Intel Xeon).", "r²SCAN relaxation, 119 runs (162 atoms): 107 to 829 s each on 16 vCPUs (AMD EPYC, Intel Xeon).", "HSE06 single point, 4 runs (162 atoms): 426 to 900 s each on 16 vCPUs (AMD EPYC, Intel Xeon)."]}